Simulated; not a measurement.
{"defect": "a vacancy of O", "place": "1.8 Å into the amorphous SiO₂ from interface 1, strained Si₀.₅Ge₀.₅(001) under SiO₂", "stack": "SiO₂ on strained Si₀.₅Ge₀.₅(001)", "series": ["the O vacancy in a stack of SiO₂ on strained Si₀.₅Ge₀.₅(001), by its depth at interface 1, strained Si₀.₅Ge₀.₅(001) under SiO₂"], "model": "The clean cell has 208 atoms and is 10.9 × 10.9 Å in the plane. It repeats 18 Å of Si₀.₅Ge₀.₅ and 12 Å of amorphous SiO₂, with no vacuum. In the plane the Si₀.₅Ge₀.₅ has r²SCAN's lattice constant of Si (a = 5.444 Å). The alloy is ordered, but its atoms that bond to the film's anions are all Si, and so are those that bear H. Its band edges are those of a 16-atom cell, which in r²SCAN lay within 0.06 eV (about 10% of the gap) of the mean of six random 64-atom ones. The film is one small, fully bonded network of about 2.2 g/cm³, which stands in for the glass. The channel's atoms with one, two and three bonds to O number 2, 5 and 2 at interface 1, and 2, 5 and 0 at interface 2. The cell has the bonds of a model of SiO₂ on Si(001). That is one of 48 networks that were annealed by switching bonds under a model of springs, with six H atoms on chosen sorts of site. The learned potential PET-MAD relaxed the lowest, and r²SCAN chose among eight for a low energy, a clean gap, a small field in the channel and a usual density. The cell was aged until 47 anneals and pushes with PET-MAD proposed nothing that r²SCAN put 0.01 eV lower. r²SCAN then relaxed its atoms and its period. A real interface has many local structures, and this is only one. The disorder of so small a cell leaves a built-in field of about 0.5 V/nm in the film, in HSE06, which shifts its levels with depth.", "method": "Plane-wave PAW DFT in our DFT code, with waves that fade out about a cutoff of 510 eV and end at 561, the one k-point (¼, ¼, ¼) and 0.01 eV of Gaussian smearing. The meta-GGA r²SCAN and the screened hybrid HSE06 each relaxed all the atoms, at a fixed lattice. The learned potential PET-MAD, which knows no charge, relaxed 48 starts near this site and proposed 12 forms. Rough neutral single points, and then the relaxed states' orbitals, suggested which charges could be stable with the Fermi level between about -1.6 and 2.5 eV on HSE06's scale below. No charge past ±4 was tried, nor past ±2 in a cell that differs from the clean one only by an O atom or an added H. r²SCAN relaxed the likeliest forms, and some that were built by rule, with the charge +2 or 0. In each charge that it held, it also relaxed any new form among the lowest two that another learned potential found from those forms and 32 or more distortions. That search had two rounds, whose starts and forms are counted together, repeats included. The second had more and other distortions, and handed up to twice as many forms to r²SCAN. HSE06 relaxed the lowest of them and further starts, with the charge 0. Each charge's lowest state was then solved again, in every functional, with a free spin and a search for lower electronic states. A charge counts only if it stays at the defect. Its periodic images are removed by this study's own solution of Komsa and Pasquarello's model, with a Gaussian charge and a fitted dipole between layers of calculated permittivity, lined up at the far atoms. As a check, HSE06 relaxed each state again in a cell of twice the area, without that search. A layer's band edges are calculated apart, in the same functional on a k-mesh, and lined up by the potential at its inner atoms. They are the bulk material's, and lack a thin layer's confinement, though a monolayer's are those of the lone sheet. A crystal's have r²SCAN's shift from spin–orbit coupling, which nothing else has, and a glass's lie in the tails of its bands. No energy has vibrations or temperature.", "known_errors": "Against 10 measured levels of dangling bonds at Si and SiC under SiO₂, HSE06 was 0.58 eV off on average (28% of the gap). That failed our check, as it did no better between like cases than predicting no change. On Si its +1/0 levels were on average 0.31 eV too low (28%), and its 0/−1 levels 0.13 eV too high (12%). On SiC those of a C adatom over a second-layer C, which may not be the measured centre, were 2.01 eV too high (62%). Against 46 measured levels of main-group defects in bulk crystals, placed in the middle of such stacks' channels, HSE06 gave a value for 43, and was 0.13 eV off on average (7% of the gap). That missed our marks, but beat predicting no change between like cases. Against 24 measured levels of transition metals placed likewise, HSE06 was 0.18 eV off on average (13% of the gap). That passed our check. Against 9 measured levels in insulators, which are less surely assigned, HSE06 gave a value for 7, and was 0.54 eV off on average (8% of the insulator's calculated gap), mostly too low. That missed our marks, but beat predicting no change between like cases. Against 36 measured valence offsets at insulators, HSE06 was 0.73 eV off on average (36% of their size), mostly too low. That missed our marks, but beat predicting no change between like cases. HSE06's isotropic hyperfine couplings were a median of 22% from 9 measured ones. That missed our marks, but beat predicting no change between like cases. This stack's HSE06 barrier for electrons from Si₀.₅Ge₀.₅ into amorphous SiO₂, as a mean over its interfaces, is 0.70 eV (23%) under one laboratory's measurement. A 4×4 k-mesh moved r²SCAN's formation energies of seven defects by up to 0.03 eV (about 1%) in a stack on Si that is 12 Å wide, and a Si vacancy's by 0.18 eV (about 5%) in one of 11 Å. The search for forms had one round unless the method says two, and it can miss a lower one, above all in a glass. After one round, a harder search put some charge over 0.1 eV lower in r²SCAN in 18 of 70 random defects, by 0.55 eV on average (19% of those formation energies) and up to 1.3. After two, a third round did so in 8 of 50 others, by 0.47 eV on average (23% of those formation energies) and up to 1.0. A state with fewer than two unpaired electrons had our DFT code's light search for lower electronic states, and its standard one lowered none of 180 such states. In 139 defects, VASP's r²SCAN levels on the same structures differed by 0.02 eV on average (0.8% of the first layer's HSE06 gap).", "notes": ["Other charges were tried only in r²SCAN, which gave none that HSE06 took up. This cell can't show a shallow level.", "The defect may have further levels in its own layer's wider gap, since a charge whose orbital lies in the bands of Si₀.₅Ge₀.₅ can't be kept on it here."], "conventions": "Edges, levels and orbitals count from each functional's own valence edge of Si₀.₅Ge₀.₅, where that layer comes nearest to the defect. A formation energy has the Fermi level there, and exchanges atoms with O₂ molecules. Atoms keep their numbers in the clean stack. The near atoms' places count from the defect's centre, with z across the layers. Each is at its periodic image nearest that, so a bond may cross the cell's edge. An IAO charge is an atom's charge in our DFT code's intrinsic atomic orbitals.", "the_site_in_the_clean_stack_in_HSE06": {"atoms": [{"atom": "O200", "bonds_angstrom": ["Si 1.623", "Si 1.645"], "bond_angles_degrees": [132.7], "iao_charge": -0.91}], "distances_between_its_neighbours_angstrom": [2.99]}, "band_edges_eV": {"HSE06": {"Si₀.₅Ge₀.₅": {"valence": 0.0, "conduction": 0.74}, "amorphous SiO₂": {"valence": -4.1, "conduction": 3.37}}, "HISS": {"Si₀.₅Ge₀.₅": {"valence": 0.0, "conduction": 0.98}, "amorphous SiO₂": {"valence": -4.64, "conduction": 3.9}}, "TASK": {"Si₀.₅Ge₀.₅": {"valence": 0.0, "conduction": 0.72}, "amorphous SiO₂": {"valence": -3.91, "conduction": 4.59}}, "r²SCAN": {"Si₀.₅Ge₀.₅": {"valence": 0.0, "conduction": 0.42}, "amorphous SiO₂": {"valence": -3.48, "conduction": 2.88}}, "G₀W₀ from HSE06, in the bulk crystal, on HSE06's scale, with no like correction to the defect's levels": {"known_error": "G₀W₀'s edges aren't shown to be better than the hybrids'. It has no vertex terms or vibrations, its gap of Si is 1.41 eV, or 26% over the 1.12 measured at room temperature, and a start from r²SCAN made seven crystals' gaps 6 to 15% narrower.", "Si₀.₅Ge₀.₅": {"valence": -0.55, "conduction": 0.43}}}, "lowest held charges as the Fermi level rises through the gap of Si₀.₅Ge₀.₅": {"HSE06": ["0"], "HISS": ["0"], "TASK": ["0"], "r²SCAN": ["0"]}, "charge_states": [{"charge": "0", "formation_energy_eV": {"HSE06": 5.13, "HISS": 5.61, "r²SCAN": 5.28}, "in_HSE06": {"net_spin_moment_mu_B": 0, "atoms": [{"atom": "Si117", "bonds_angstrom": {"O198": 1.622, "O183": 1.628, "O206": 1.641, "Si105": 2.456}, "bond_angles_degrees": [92.9, 104.5, 106.4, 111.8, 119.7, 120.3], "iao_charge": 1.45, "iao_charge_in_the_clean_stack": 1.83}, {"atom": "Si105", "bonds_angstrom": {"O174": 1.681, "Si100": 2.336, "Ge103": 2.432, "Si117": 2.456}, "bond_angles_degrees": [90.5, 96.9, 104.2, 111.2, 117.7, 131.2], "iao_charge": 0.46, "iao_charge_in_the_clean_stack": 1.06}], "distances_across_the_defect_angstrom": {"Si117–Si105": 2.46}, "new_bonds_angstrom": {"Si105–Si117": 2.46}, "largest_move_of_a_host_atom_angstrom": {"within 5 Å": 0.32, "beyond": 0.23}, "included_correction_for_periodic_images_eV": 0.0, "near_atoms_angstrom": {"Si117": [-0.11, 0.2, 1.35], "Si105": [0.48, 0.94, -0.92], "O183": [-1.62, -0.31, 1.68], "O198": [0.85, -0.85, 2.13], "O206": [0.19, 1.68, 2.0], "O174": [1.18, 2.33, -0.3], "Ge103": [2.11, -0.38, -2.15], "Si135": [0.88, 2.91, 1.19], "O208": [-1.68, -1.9, -2.12], "Si100": [-0.79, 1.98, -2.58], "O201": [3.18, -1.26, 1.23], "Si125": [3.33, -1.54, -0.38], "Si137": [2.29, -1.42, 2.58], "Si126": [-2.34, -1.39, 2.64], "O203": [0.28, -3.55, -1.41], "O190": [-3.61, -0.31, -1.32], "H106": [-1.72, 2.94, -1.94]}}, "change of HSE06's formation energy in a cell of twice the area, eV": -0.01}], "to_add_to_HSE06's_formation_energies_eV": {"with O from amorphous SiO₂ that is in equilibrium with the element Si": -4.29}, "charges_tried_and_not_held": {"r²SCAN": {"+2": "a hole lay in the stack's own filled states, wholly or in part"}}, "agreement_of_the_functionals": {"formation_energies_of_one_sign": "1 of 1"}, "run_times": ["r²SCAN relaxation in our DFT code, 6 runs (207 to 208 atoms): 57 to 313 s each on 16 vCPUs (AMD EPYC, Intel Xeon, Intel Xeon 6975P-C).", "search of the defect's forms with the learned potential PET-MAD, 2 runs (207 atoms): 247 to 308 s each on 16 vCPUs (AMD EPYC).", "r²SCAN single point with a search for lower states in our DFT code, 2 runs (207 to 208 atoms): 113 to 172 s each on 16 vCPUs (AMD EPYC).", "r²SCAN rough single points on the proposed forms in our DFT code, 2 runs (207 atoms): 77 to 118 s each on 16 vCPUs (AMD EPYC 9755, Intel Xeon 6975P-C).", "relaxations with a learned potential, and not DFT, 2 runs (207 atoms): 4 to 5 s each on one shared H100.", "HSE06 relaxation in our DFT code, 2 runs (207 to 208 atoms): 292 to 351 s each on 16 vCPUs (AMD EPYC).", "HSE06 single point with a search for lower states in our DFT code (208 atoms): 31 s on one H200.", "HSE06 single point with a search for lower states in our DFT code (207 atoms): 558 s on 32 vCPUs (AMD EPYC).", "HISS single point with a search for lower states in our DFT code (207 atoms): 629 s on 32 vCPUs (AMD EPYC).", "HISS single point with a search for lower states in our DFT code (208 atoms): 64 s on one H100.", "TASK single point with a search for lower states in our DFT code, 2 runs (207 to 208 atoms): 99 to 115 s each on 16 vCPUs (AMD EPYC).", "HSE06 relaxation in our DFT code (416 atoms): 37 s on one H200.", "HSE06 relaxation in our DFT code (415 atoms): 37 s on one H100."]}